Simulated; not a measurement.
{"title": "The residual resistivity of NiAl (CsCl type) with In on sites of Al, 25.0 for each 100 of all its sites, which is 50% of its Al sites", "composition, at.%": {"Ni": 50.0, "Al": 25.0, "In": 25.0}, "the perfect crystal": "NiAl (CsCl type), Pm-3m (221)", "series": ["The residual resistivity of NiAl (CsCl type) with In on sites of Al", "The residual resistivity of NiAl (CsCl type) with defects, about 25 for each 100 of all the crystal's sites", "The residual resistivity of aluminides with In on sites of Al, about 25 for each 100 of all the crystal's sites"], "method": "The Kubo–Greenwood formula, summed by our own script on the levels and velocities of plane-wave PAW DFT in VASP 6.6.1, in r²SCAN, PBEsol and LDA, all on structures that PBEsol relaxed at 400 eV on 2×2×2 k-points. Each method has one self-consistent run on each cell, on 8 other inequivalent k-points, at 400 eV, with a Gaussian smearing of 0.1 eV and the PBE PAW datasets Al, Ni and In. These cells have no spin, since PBEsol, begun with parallel moments, had kept none over 0.15 μB by the end of its relaxation, though its iterations can lose weak ones. A periodic cell conducts perfectly by itself, so each one's conductivity, as a mean over directions, was summed with an added scattering rate η of 0.1 to 0.5 eV (a Lorentzian's half width), and fitted to 1/(ρ + aη) + cη. The result is the cells' mean ρ, and the extrapolation is our own. The atoms are at rest, so it leaves out phonons, as well as grain boundaries, surfaces, spin–orbit coupling and localisation beyond the cell.", "structures found by": "Three supercells of different shapes each had 106 Ni and 106 Al sites. In each, 53 random Al atoms were replaced by In. Each cell was shaken and relaxed on the learned potential PET-MAD, and PBEsol then relaxed its atoms and its cell. The disorder is frozen in, and wasn't annealed. We didn't calculate whether the crystal would hold so much, or would hold it in this form, so a real film may instead have other defects, clusters or a second phase.", "our tests": "We compared about 680 of our results with about 3 defects for each 100 sites, in PBEsol, with the dilute limit by another method and program, which they needn't match exactly. In hosts with ample carriers, about 530 defects with no spin gave a median of 0.99 times that limit, with four fifths between 0.78 and 1.22 times, and all between 0.3 and 2.5. Another 70 weak scatterers, whose limit is under 5 µΩ·cm, gave 0.8 to 2.3 times, and 34 that were run with spin 0.2 to 1.9. In semimetals and other hosts with few carriers, 46 gave 0.1 to 3.3 times. That leaves out the cases that we call unresolved and ten whose guests lay in another place, and no larger amount was compared. The functionals share these errors, so their spread is no bound on them.", "lab check": "This method narrowly passed its lab check on crystals. r²SCAN (or PBEsol, for three with moments) was off by a factor of 1.32 on average, where our limit for passing is 1.35, against the measured residual resistivities of 21 crystals with 2 to 26% of vacancies or solutes. It gave 0.6 to 1.3 times the measured value, but 3.5 times for one nitride whose perfect crystal is unstable. It put in the right order all ten pairs that differ only in amount, and whose measured values differ by over 20%. None had interstitials or exchanged atoms, and none was of NiAl, TiN, Ru, Mo, Rh or Ir.", "doubts": ["Some of these results are doubtful; see the notes after them."], "results": {"r²SCAN": {"the residual resistivity, in µΩ·cm": 7.2, "the same from each cell alone, µΩ·cm": [8.1, 4.9, 8.6], "the same from η of 0.2 to 0.6 eV, µΩ·cm": 8.8, "the same for the perfect crystal, which should give zero, µΩ·cm": 0.3, "states at the Fermi level, per eV and atom": 0.39, "the perfect crystal's states there": 0.38}, "PBEsol": {"the residual resistivity, in µΩ·cm": 7.3, "the same from each cell alone, µΩ·cm": [8.0, 4.9, 8.9], "the same from η of 0.2 to 0.6 eV, µΩ·cm": 8.9, "the same for the perfect crystal, which should give zero, µΩ·cm": 0.3, "states at the Fermi level, per eV and atom": 0.41, "the perfect crystal's states there": 0.39}, "LDA": {"the residual resistivity, in µΩ·cm": 7.2, "the same from each cell alone, µΩ·cm": [8.0, 4.9, 8.8], "the same from η of 0.2 to 0.6 eV, µΩ·cm": 8.7, "the same for the perfect crystal, which should give zero, µΩ·cm": 0.3, "states at the Fermi level, per eV and atom": 0.4, "the perfect crystal's states there": 0.39}}, "the methods' range, as % of their mean": 1, "the resistivity over the number of defects for each 100 of all the sites, µΩ·cm": {"r²SCAN": 0.29, "PBEsol": 0.29, "LDA": 0.29}, "each element's rough share of the states at the Fermi level within the atoms' spheres, in r²SCAN, %": {"Ni": 81, "Al": 4, "In": 16}, "the relaxed cells, in PBEsol": {"density, g/cm³": 8.0, "the perfect crystal's density, g/cm³": 6.1, "swelling over the perfect crystal with as many sites, % by volume (unsure by 0.5 points or more)": 15.3, "the largest principal strain of any cell against the perfect crystal, at equal volumes, % (unsure by up to 2 points)": 0.4, "rms move of the atoms from their sites, Å": 0.14, "shortest and typical distance from an atom of the first element to the nearest of the second, Å": {"Al–Al": [2.81, 2.92], "Al–In": [2.87, 2.96], "Al–Ni": [2.37, 2.45], "In–In": [2.89, 2.97], "In–Ni": [2.51, 2.59], "Ni–Ni": [2.57, 2.76]}}, "the first cell": {"vectors, Å": [[0.021, -11.973, 5.981], [3.013, -5.978, -11.935], [15.045, 2.967, 2.991]], "atoms, Å": [["Al", 4.46, -10.47, -7.44], ["Al", 4.58, -13.5, -1.43], ["Al", 4.48, -7.53, -7.41], ["Al", 4.49, -7.45, -4.53], ["Al", 4.47, -7.39, -1.51], ["Al", 4.49, -7.36, 1.56], ["Al", 4.54, -4.47, -7.41], ["Al", 4.53, -4.49, -4.56], ["Al", 4.42, -4.5, 1.57], ["Al", 4.55, -13.53, 1.5], ["Al", 4.38, -1.58, 1.55], ["Al", 7.5, -13.47, -4.45], ["Al", 7.55, -13.49, -1.4], ["Al", 7.49, -10.47, 1.5], ["Al", 7.44, -7.53, -7.45], ["Al", 7.5, -7.44, 4.51], ["Al", 10.55, -13.41, -4.4], ["Al", 7.51, -4.52, -4.48], ["Al", 7.49, -4.52, -1.56], ["Al", 10.48, -10.52, -7.37], ["Al", 7.52, -13.55, 1.5], ["Al", 10.52, -10.53, -4.42], ["Al", 10.59, -10.5, 1.53], ["Al", 10.54, -7.52, -4.46], ["Al", 10.55, -7.52, -1.49], ["Al", 10.49, -4.47, -7.45], ["Al", 10.63, -4.47, -1.57], ["Al", 10.6, -1.54, -1.54], ["Al", 13.62, -10.46, -4.44], ["Al", 13.61, -10.47, -1.52], ["Al", 13.6, -10.46, 1.5], ["Al", 13.58, -7.47, 1.45], ["Al", 13.6, -7.46, 4.5], ["Al", 13.64, -7.42, 7.47], ["Al", 13.59, -4.5, 1.47], ["Al", 13.62, -4.48, 4.5], ["Al", 16.63, -10.45, -4.47], ["Al", 13.57, -1.51, -4.48], ["Al", 13.57, -1.51, -1.52], ["Al", 13.58, -1.58, 1.46], ["Al", 13.66, -1.55, 4.51], ["Al", 13.63, 1.4, 1.47], ["Al", 16.57, -10.48, -1.46], ["Al", 16.52, -10.49, 1.53], ["Al", 16.65, -7.55, -4.39], ["Al", 16.6, -7.55, -1.48], ["Al", 1.47, -10.42, 4.47], ["Al", 16.63, -4.53, -4.42], ["Al", 16.6, -4.51, -1.56], ["Al", 4.45, -13.42, -7.49], ["Al", 1.5, -4.49, -1.49], ["Al", 1.44, -4.49, 1.52], ["Al", 1.44, -1.59, -1.52], ["Ni", 3.01, -11.88, -8.87], ["Ni", 15.09, -8.99, 8.74], ["Ni", 2.99, -14.87, -6.11], ["Ni", 3.04, -14.83, -2.8], ["Ni", 2.96, -12.0, -6.01], ["Ni", 2.88, -12.12, -2.93], ["Ni", 3.11, -12.19, -0.06], ["Ni", 2.84, -12.03, 3.08], ["Ni", 3.03, -9.08, -8.81], ["Ni", 2.99, -8.95, -5.98], ["Ni", 3.01, -8.8, -3.12], ["Ni", 3.18, -8.75, 0.06], ["Ni", 2.89, -8.92, 3.06], ["Ni", 3.11, -6.05, -8.7], ["Ni", 3.11, -6.05, -5.97], ["Ni", 3.09, -6.04, -3.17], ["Ni", 3.02, -5.9, 0.14], ["Ni", 2.88, -5.88, 2.99], ["Ni", 3.2, -2.93, -5.99], ["Ni", 2.98, -3.02, -3.07], ["Ni", 2.9, -3.13, 0.08], ["Ni", 2.83, -0.03, -0.15], ["Ni", 5.89, -14.89, -6.1], ["Ni", 6.07, -14.84, -2.82], ["Ni", 5.86, -12.0, -6.08], ["Ni", 6.14, -12.18, -2.82], ["Ni", 6.07, -12.15, 0.07], ["Ni", 6.1, -12.07, 2.78], ["Ni", 5.94, -9.02, -8.9], ["Ni", 5.84, -8.9, -6.05], ["Ni", 5.82, -8.76, -2.97], ["Ni", 5.86, -8.76, 0.05], ["Ni", 6.06, -8.9, 2.91], ["Ni", 6.1, -8.76, 6.09], ["Ni", 5.96, -6.13, -8.79], ["Ni", 5.89, -6.02, -5.98], ["Ni", 5.96, -5.92, -3.12], ["Ni", 5.85, -5.94, 0.05], ["Ni", 6.05, -5.94, 3.0], ["Ni", 5.99, -2.99, -5.92], ["Ni", 6.05, -3.1, -3.18], ["Ni", 5.83, -3.06, 0.14], ["Ni", 5.86, -3.02, 2.95], ["Ni", 5.84, -0.2, 0.15], ["Ni", 9.0, -14.81, -2.98], ["Ni", 9.15, -12.02, -5.85], ["Ni", 8.98, -12.09, -3.03], ["Ni", 8.86, -11.98, 0.17], ["Ni", 8.98, -11.91, 2.89], ["Ni", 9.18, -9.09, -5.83], ["Ni", 9.21, -8.94, -3.01], ["Ni", 9.08, -9.1, 0.11], ["Ni", 8.99, -9.05, 2.92], ["Ni", 8.86, -8.81, 6.01], ["Ni", 8.86, -6.16, -8.94], ["Ni", 9.04, -5.96, -5.97], ["Ni", 9.11, -5.96, -2.93], ["Ni", 9.17, -5.85, -0.25], ["Ni", 8.9, -5.94, 3.22], ["Ni", 8.89, -2.99, -5.92], ["Ni", 8.95, -3.11, -2.95], ["Ni", 9.16, -3.09, -0.25], ["Ni", 8.98, -3.15, 3.16], ["Ni", 9.16, -0.16, -0.12], ["Ni", 11.91, -15.0, -2.95], ["Ni", 11.88, -11.94, -5.89], ["Ni", 12.1, -11.83, -3.09], ["Ni", 12.25, -11.87, 0.14], ["Ni", 12.18, -12.05, 2.95], ["Ni", 11.92, -9.15, -5.84], ["Ni", 11.97, -9.06, -3.07], ["Ni", 12.17, -9.09, 0.11], ["Ni", 12.21, -8.97, 2.89], ["Ni", 12.32, -8.87, 6.08], ["Ni", 11.95, -5.93, -8.82], ["Ni", 11.92, -6.0, -6.0], ["Ni", 11.87, -6.13, -2.94], ["Ni", 12.04, -6.01, -0.06], ["Ni", 12.3, -5.97, 2.99], ["Ni", 12.32, -5.93, 6.03], ["Ni", 12.13, -2.98, -5.98], ["Ni", 12.12, -2.87, -2.92], ["Ni", 12.12, -2.95, -0.1], ["Ni", 12.31, -3.01, 3.02], ["Ni", 12.15, -0.18, -0.01], ["Ni", 12.31, -0.13, 2.93], ["Ni", 15.33, -15.0, -3.15], ["Ni", 15.17, -11.78, -3.02], ["Ni", 15.03, -11.82, 0.05], ["Ni", 14.91, -11.99, 2.87], ["Ni", 15.32, -9.02, -5.9], ["Ni", 15.24, -9.09, -2.97], ["Ni", 15.09, -9.1, 0.0], ["Ni", 14.93, -8.96, 2.87], ["Ni", 15.05, -8.95, 6.12], ["Ni", 15.34, -6.14, -5.84], ["Ni", 15.35, -6.05, -2.97], ["Ni", 15.14, -6.01, -0.07], ["Ni", 14.88, -6.01, 2.96], ["Ni", 15.01, -5.98, 6.06], ["Ni", 15.08, -3.02, -5.84], ["Ni", 15.05, -3.01, -3.02], ["Ni", 14.97, -2.94, 0.03], ["Ni", 14.98, -2.91, 2.96], ["Ni", 15.0, -0.15, 0.13], ["Ni", 15.06, -0.17, 2.87], ["In", 4.5, -16.45, -4.41], ["In", 4.51, -13.47, -4.44], ["In", 4.48, -10.49, -4.45], ["In", 4.51, -10.48, -1.49], ["In", 4.5, -10.49, 1.5], ["In", 4.52, -10.48, 4.48], ["In", 4.52, -7.45, 4.48], ["In", 4.47, -4.51, -1.55], ["In", 7.51, -10.45, -7.39], ["In", 4.45, -1.55, -1.53], ["In", 7.45, -16.44, -4.46], ["In", 7.46, -10.5, -4.42], ["In", 7.49, -10.44, -1.44], ["In", 7.48, -10.48, 4.51], ["In", 7.54, -7.49, -4.52], ["In", 7.52, -7.44, -1.5], ["In", 7.57, -7.43, 1.48], ["In", 7.51, -4.51, -7.44], ["In", 7.55, -4.49, 1.44], ["In", 7.47, -1.56, -1.52], ["In", 7.56, -1.57, 1.5], ["In", 10.46, -7.56, -7.42], ["In", 10.46, -4.53, -10.43], ["In", 10.54, -13.44, -1.43], ["In", 10.58, -10.51, -1.43], ["In", 10.6, -10.49, 4.45], ["In", 10.58, -7.48, 1.49], ["In", 10.6, -7.49, 4.5], ["In", 13.61, -13.42, -4.46], ["In", 10.54, -4.47, -4.48], ["In", 10.61, -4.5, 1.52], ["In", 10.64, -4.52, 4.59], ["In", 10.53, -1.48, -4.46], ["In", 10.56, -1.57, 1.54], ["In", 13.64, -7.51, -7.42], ["In", 10.58, 1.48, 1.45], ["In", 13.62, -13.43, -1.5], ["In", 13.58, -10.49, 4.53], ["In", 13.59, -7.56, -4.47], ["In", 13.58, -7.57, -1.5], ["In", 13.63, -4.51, -7.49], ["In", 13.58, -4.59, -4.46], ["In", 13.59, -4.54, -1.52], ["In", 16.63, -4.51, -7.43], ["In", 16.62, -13.43, -1.48], ["In", 1.48, -13.49, 1.46], ["In", 1.54, -10.44, -1.49], ["In", 1.48, -10.47, 1.46], ["In", 1.52, -7.4, -1.52], ["In", 1.44, -7.44, 1.49], ["In", 16.58, -1.47, -4.44], ["In", 1.49, -4.51, -4.49], ["In", 4.48, -7.51, -10.45]]}, "notes_on_the_results": {"doubts": ["In r²SCAN, PBEsol and LDA the cells differ so much that the value is over 15% unsure.", "In r²SCAN, PBEsol and LDA a higher range of η moves the value by over 20%."]}, "run_times": ["relaxations with the learned potential PET-MAD, and not DFT, 4 runs (212 atoms): 25 to 32 s each on 4 vCPUs (AMD EPYC, Intel Xeon).", "PBEsol test for moments, in VASP, 4 runs (212 atoms): 1,815 to 3,105 s each on 32 vCPUs (AMD EPYC, Intel Xeon).", "PBEsol relaxation, in VASP, 4 runs (212 atoms): 535 to 4,345 s each on 32 vCPUs (AMD EPYC).", "r²SCAN single point with optical matrix elements, in VASP, 6 runs (212 atoms): 2,941 to 4,125 s each on 32 vCPUs (AMD EPYC, Intel Xeon).", "PBEsol single point with optical matrix elements, in VASP, 6 runs (212 atoms): 1,692 to 2,969 s each on 32 vCPUs (AMD EPYC, Intel Xeon).", "LDA single point with optical matrix elements, in VASP, 6 runs (212 atoms): 1,559 to 3,003 s each on 32 vCPUs (AMD EPYC)."]}